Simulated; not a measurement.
{"formula": "Sc3In2Ga", "space_group": "P4/mmm", "property": "surface energy and work function", "of": {"face": "(0 0 1)", "terminations": ["In, with Sc at 2.20 Å and In at 4.40 Å beneath it as cut", "Sc, with Ga at 1.89 Å beneath it as cut"]}, "method": {"name": "r²SCAN on a slab", "program": "dft", "known_error": "In our r²SCAN tests on four faces of Fe and Ni, work functions were 0.25 to 1.0 eV too low, and Fe's mean surface energy matched measurement; other magnets' are untested."}, "notes": ["The slab was started in the crystal's magnetic order, and no other was tried at the face.", "The surface stress is rough: in our test on one face of a metal, it went from 0.8 to 1.9 N/m with the mesh and the thickness.", "The moments are sizes, for each element's outermost atoms, however deep those lie. Each is within a sphere whose radius is about 0.4 of its atom's shortest bond, so a change in that bond at the face changes the value by that alone.", "The cut breaks 40.1 Sc–In (3.16 Å) bonds per nm², for the two new faces together.", "The slab's two sides differ, so its energy and stress are their means, and any pair of numbers is in the order of the terminations.", "The slab is bare and stoichiometric. A learned potential (PET-OMat) chose its cut and starting positions, from which r²SCAN relaxed it, with its middle held. A reconstruction may have been missed, and no other thickness was tried.", "The remaining notes are on the crystal's structure and ground state.", "r²SCAN can give a metal moments that are too large, or that the real one lacks, and can choose the wrong order."], "caution": "The crystal's structure or ground state is in some doubt; see the notes after the results.", "values": {"mean_surface_energy_J_per_m2": 1.53, "work_function_eV": [4.13, 3.77], "mean_tensile_surface_stress_averaged_over_directions_N_per_m": 0.2, "outer_atoms_move_out_from_slab_middle_A": [{"In": -0.06}, {"Sc": -0.09}], "moment_within_spheres_of_topmost_atoms_μB": [{"Sc": 0.44}, {"Sc": 0.56}], "their_moment_within_spheres_in_the_crystal_μB": [{"Sc": 0.43}, {"Sc": 0.27}]}, "structure": {"cell": {"a": 3.157, "c": 12.664}, "sites": [["Sc", "1a", 0, 0, 0], ["Sc", "2g", 0, 0, 0.3504], ["In", "2h", 0.5, 0.5, 0.1738], ["Ga", "1d", 0.5, 0.5, 0.5]], "relaxed_in": "r²SCAN", "starting_structure": "a calculated one from the Alexandria database", "slab": {"atoms": 12, "thickness_A": 25.3, "surface_cell": {"a": 3.16, "b": 3.16, "gamma": 90.0}}}, "ground_state": {"method": "r²SCAN", "program": "dft", "energy_above_hull_meV_per_atom": 19, "magnetic_order": "antiferromagnetic", "kind_of_order_is_decided_in_this_method": false}, "notes_on_the_results": {"notes": ["The remaining notes are on the crystal's structure and ground state.", "The magnetic order is undecided, since the lowest states are too close to rank with confidence."]}, "run_times": {"this_property": ["The learned potential PET-OMat, first guess at the structure, which DFT may not use (12 atoms): 12 s on 4 vCPUs (AMD EPYC).", "The learned potential PET-OMat, screening and relaxations of candidate slabs, 3 runs (at most 96 atoms): from 34 s (1 face) to 3.0 min (14 faces) on 16 vCPUs (AMD EPYC), summing to 4.7 min.", "r²SCAN relaxation in a fixed cell, 2 runs (spin-polarised, cell with vacuum): 2.6 min (60 atoms, 18 k-points, 5 steps) and 5.8 min (48 atoms, 24 k-points, 4 steps) on 16 vCPUs.", "r²SCAN relaxation in a fixed cell (12 atoms, 144 k-points, spin-polarised, cell with vacuum, 4 steps): 1.8 min on 4 vCPUs (Intel Xeon 6975P-C).", "r²SCAN relaxation in a fixed cell (48 atoms, 24 k-points, spin-polarised, cell with vacuum, 6 steps): 14 s on one H100 GPU.", "r²SCAN single point, 4 runs (spin-polarised): from 44 s (12 atoms, 1,134 k-points) to 11 min (48 atoms, 54 k-points, cell with vacuum) on 16 vCPUs, summing to 14 min.", "r²SCAN single point, 2 runs (12 atoms, spin-polarised): 2.5 min (324 k-points, cell with vacuum) and 4.7 min (972 k-points) on 4 vCPUs.", "r²SCAN single point (48 atoms, 54 k-points, spin-polarised, cell with vacuum): 15 s on one H100 GPU.", "Together these used 7.9 vCPU-hours and 29 s of an H100.", "These runs were for 4 cuts of its faces together."]}}